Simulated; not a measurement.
{"formula": "Na4EuSi2Se6", "space_group": "C2", "property": "band gap", "method": {"name": "HSE06, without phonons or spin–orbit coupling", "program": "our DFT code", "known_error": "In our tests on three rock-salt chalcogenides of divalent europium, HSE06's gap was 1 to 1.5 eV narrower than the measured one, and we have no test on its other compounds."}, "notes": ["The least direct gap is taken within one spin.", "With divalent europium this gap depends on the code: VASP's is usually about 0.3 eV narrower than our DFT code's.", "HSE06's band edges were sought on its k-mesh, at points where the ground state's bands lie at or near their edges, and where its own levels pointed to a narrower gap. So a place that symmetry doesn't fix is usually taken from those bands, and is only rough.", "HSE06 with spin–orbit coupling isn't set up here for magnets.", "Coordinates of k are in the reciprocal axes of the conventional cell.", "The remaining notes are on the crystal's structure and ground state.", "r²SCAN can make the volume of a compound of divalent Eu 5% too small.", "r²SCAN puts europium's filled 4f states too high, so the real gap may be much wider than r²SCAN's.", "r²SCAN+rVV10 can choose the wrong magnetic order, or give one to a crystal that really has none."], "caution": "The crystal's structure or ground state is in some doubt; see the notes after the results.", "values": {"band_gap_eV": 2.61, "gap_type": "indirect", "valence_top_at": "Γ", "conduction_bottom_at": "near k = (0.67, 0, −0.5)", "least_direct_gap_eV": 2.64, "least_direct_gap_at": "near k = (0.67, 0, −0.5)", "band_gap_with_spin_orbit_eV": null}, "structure": {"cell": {"a": 7.035, "b": 12.141, "c": 7.861, "beta": 107.37}, "sites": [["Na", "2a", 0, 0, 0], ["Na", "2a", 0, 0.3259, 0], ["Na", "2a", 0, 0.674, 0], ["Na", "2b", 0, 0.1662, 0.5], ["Eu", "2b", 0, 0.8343, 0.5], ["Si", "4c", 0.0503, 0.5001, 0.6552], ["Se", "4c", 0.2271, 0.501, 0.2518], ["Se", "4c", 0.2381, 0.655, 0.7478], ["Se", "4c", 0.2357, 0.3444, 0.7473]], "relaxed_in": "r²SCAN+rVV10", "starting_structure": "a calculated one from the Alexandria database"}, "ground_state": {"method": "r²SCAN+rVV10", "program": "our DFT code", "energy_above_hull_meV_per_atom": 0, "band_gap_eV": 0.8, "magnetic_order": "ferromagnetic", "kind_of_order_is_decided_in_this_method": false}, "notes_on_the_results": {"notes": ["Both edges belong to the majority spin.", "The remaining notes are on the crystal's structure and ground state.", "The magnetic order is undecided, since the lowest states are too close to rank with confidence. The spins lie 7.0 Å or more apart and hardly couple, so they would be paramagnetic at all but the lowest temperatures."]}, "run_times": {"this_property": ["Our DFT code, HSE06 single point with band energies (13 atoms, 3×3×3 k-mesh, bands at 9 k-points, spin-polarised): 86 s on 16 vCPUs (Intel Xeon)."]}}